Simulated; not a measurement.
{"formula": "PbZnF6", "space_group": "R-3", "property": "orbital make-up of the electronic states", "method": {"name": "r²SCAN, with Löwdin's projections of the states", "program": "our DFT code", "known_error": "In our tests on 61 crystals, our DFT code and VASP agreed within 0.05 eV on a centre and 1 point on a share nine times in ten, but another choice of orbitals often changes a share by 10 to 60% of itself, and typically moves a centre by 0.1 eV, or by 0.3 for an early metal's d and 0.7 for a metal's p."}, "notes": ["Our DFT code projects the states on free atoms' orbitals, made orthogonal by Löwdin's method, and our own script averages over energy, so counts and shares are approximate.", "A shell's centre is the mean energy of the middle 80% of its filled states, over all its element's atoms, and its marks are the means around their 10% and 90% points. Its count includes its share of the bonds, so a formally empty shell has one too.", "What a shell has below the lowest energy that is counted, as in the 2s bands of N, O and F, is left out, so its count can be short.", "In our tests against measurement (in arXiv:1505.05245 and arXiv:2007.11150), r²SCAN put the d states of Zn and Cd 1.6 to 3.2 eV too high.", "Energies are from the valence-band top, and states are counted down to −12 eV, or −17 for Pb 6s and Zn 3d. A shell may have gaps between its marks, so its centre is a mean and needn't be a level. Weight in a distant band can pull a mark far out, and the centre too.", "The shares of the highest filled and the lowest empty state are means over any states that are degenerate with them. Those within 0.3 eV can differ, since a flatter band nearby can outweigh that state.", "The rest of the states lies in shells that aren't named, such as most elements' outer s, or in no orbital, as between the atoms. Most metals' empty p shells aren't projected on, so their neighbours' counts and shares take in part of that weight.", "These states are calculated without spin–orbit coupling, which would split Pb 6p.", "The remaining notes are on the crystal's structure and ground state.", "The gap of a halide in r²SCAN is typically 25 to 35% too narrow, by our tests."], "values": {"filled_shells": {"Pb 6s": {"electrons_per_atom": 0.8, "centre_eV": -6.8, "lower_mark_eV": -6.9, "upper_mark_eV": -4.3}, "Pb 6p": {"electrons_per_atom": 0.6, "centre_eV": -3.4, "lower_mark_eV": -4.6, "upper_mark_eV": -1.7}, "Zn 3d": {"electrons_per_atom": 9.9, "centre_eV": -2.47, "lower_mark_eV": -4.0, "upper_mark_eV": -0.4}, "F 2p": {"electrons_per_atom": 5.6, "centre_eV": -2.08, "lower_mark_eV": -4.4, "upper_mark_eV": -0.8}}, "shares_within_0.3_eV_of_the_valence_band_top_percent": {"F 2p": 58, "Zn 3d": 40, "the rest": 2}, "shares_within_0.3_eV_of_the_conduction_band_bottom_percent": {"Pb 6s": 44, "F 2p": 32, "Pb 6p": 1, "the rest": 23}, "shares_of_the_highest_filled_state_percent": {"F 2p": 59, "Zn 3d": 39, "the rest": 2}, "shares_of_the_lowest_empty_state_percent": {"Pb 6s": 43, "F 2p": 30, "the rest": 27}}, "structure": {"cell": {"a": 5.173, "c": 14.321}, "sites": [["Pb", "3a", 0, 0, 0], ["Zn", "3b", 0, 0, 0.5], ["F", "18f", 0.0073, 0.3621, 0.2488]], "relaxed_in": "r²SCAN", "starting_structure": "a measured one from the Crystallography Open Database"}, "ground_state": {"method": "r²SCAN", "program": "our DFT code", "energy_above_hull_meV_per_atom": 0, "magnetic_order": "none"}, "run_times": {"this_property": ["Our DFT code, r²SCAN single point with density of states (8 atoms, 6×6×6 k-mesh, 13×13×13 k-mesh for the density of states): 9 s on 16 vCPUs (AMD EPYC)."]}}